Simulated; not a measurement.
{"formula": "Sc3Zr2In3", "space_group": "Immm", "property": "altermagnetism and spin splitting", "method": {"name": "r²SCAN", "program": "dft", "known_error": "Its classing of a given order agreed with a second analysis for all 137 antiferromagnets in our tests, so it is as sure as the calculated order and structure."}, "caution": "The crystal's structure or ground state is in some doubt; see the notes after the results.", "structure": {"cell": {"a": 4.297, "b": 4.457, "c": 18.841}, "sites": [["Sc", "2a", 0, 0, 0], ["Sc", "4j", 0.5, 0, 0.3787], ["Zr", "4i", 0, 0, 0.2454], ["In", "2c", 0.5, 0.5, 0], ["In", "4j", 0.5, 0, 0.1279]], "relaxed_in": "r²SCAN", "starting_structure": "a calculated one from the Alexandria database"}, "values": {"is_altermagnet": false, "largest_spin_moment_within_a_sphere_μB": 0.36}, "ground_state": {"method": "r²SCAN", "program": "dft", "energy_above_hull_meV_per_atom": 21, "magnetic_order": "antiferromagnetic", "kind_of_order_is_decided_in_this_method": false}, "notes_on_the_results": {"notes": ["In the calculated order, spins are opposed in half of the Zr–Zr pairs at 3.10 Å and in all of the Sc1–Sc1 pairs at 4.30 Å. An element's sites are numbered as they come in the structure. The real crystal's pattern can be another.", "It isn't an altermagnet, since a translation takes one spin's atoms to the other's, which makes the two spins' bands the same at every k-point. None of the orders that were searched is one.", "The remaining notes are on the crystal's structure and ground state.", "The magnetic order is undecided, since the lowest states are too close to rank with confidence. DFT often gives a metal weak moments that the real one lacks, so this one's may not be real."]}}